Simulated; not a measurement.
{"property": "XPS core-level shifts at a defect", "host": "β-Si₃N₄", "formula": "Si3N4", "space_group": "P6_3/m", "defect": "an interstitial Ag", "symbol": "Ag_i(+1)", "charge": 1, "series": ["Core-level shifts of Ag in β-Si₃N₄", "Core-level shifts of the host's atoms around an interstitial guest in β-Si₃N₄"], "method": "Every value is calculated by DFT, and not measured, in the plane-wave PAW program VASP 6.6.1. The cell has 168 sites, on a lattice from r²SCAN in our DFT code, with one mean-value k-point, a cutoff of 410 eV and the PAW files Ag, N and Si_GW. The start is the lowest state of this charge in an earlier search of many sites, shapes and spins, in r²SCAN and HSE06. Its relaxation is in the meta-GGA r²SCAN, as a closed shell. That state's bonds, charges and core levels are used to choose at most three atoms, within 5.5 Å of the defect. On that structure, r²SCAN, the screened hybrid HSE06 and the GGA PBEsol give each one's binding energy as the difference of two total energies (ΔSCF), without and with a whole core hole. Its electron leaves the cell, the valence electrons relax, and the atoms and the other core electrons are held. The hole has no spin, and there is no spin–orbit coupling. Such an energy holds a constant of the PAW file, so only its shift is given, from a reference in the same supercell. Our own code aligns each cell with the perfect one by its far atoms' core levels, and takes out the potential of a charged defect's images, as Kumagai and Oba's point charges (Phys. Rev. B 89, 195205) in the crystal's calculated static permittivity. Bader charges are from critic2, with the smooth valence density summed in the whole density's basins, so they can differ from all-electron ones. The warm-ups start from neutral atoms' density, which in a charged cell draws a harmless warning from VASP's mixer (BRMIX).", "definitions": "A positive shift is to a higher binding energy. It's that between two peaks of one sample, with one Fermi level, in the limit of few defects. A defect that moves the Fermi level also moves all the peaks together, which isn't counted. A charged defect's own potential is counted, with no screening by free carriers or by a nearby defect of the other sign. The initial-state part is from the Kohn–Sham core level in the ground state, and the screening part is the rest, which is negative where the electrons screen the hole better than at the reference. The final state is the one that an SCF with a closed shell reached, and there are no satellites, widths or intensities. Few atoms lie beside a dilute defect, so a shift doesn't show that its peak could be seen. A small v is a vacancy.", "lab_check": "This method missed its lab check, whose mark was a mean miss of 25%. On 36 shifts of a host's atom with one or two known bonds changed, r²SCAN's mean miss was 0.63 eV, or 56% of the measured shifts' mean size (59% in HSE06 and 52% in PBEsol). Of the 34 that were measured at 0.3 eV or more, it gave 33 the right sign and 1 almost no shift, but it gave the smaller shift of Si–H in silicon the wrong sign. All are lines of O, C, Si, Ge or As, so no metal's line was checked, and none was measured at a lone defect in a bulk crystal. They are of the same bond at a surface, at an interface or in a film, where its strain, screening and charge differ. Our shift was too large in 13 of the 14 where our defect was charged (mostly O–H), and too small in 15 of the 22 where it was neutral. On 6 shifts between two forms of a guest, mostly in heavily doped or implanted samples, r²SCAN's mean miss was 2.55 eV (89%), with every sign right. Most of that miss is from two shifts in SiO₂ between forms of opposite charge, which it made about 2.5 times too large.", "known_error": "In our tests in r²SCAN, a cell about twice as large moved 35 shifts at 16 charged defects by a mean 0.02 eV (1.5% of their mean size) and at most 0.08, and 12 shifts at 6 neutral ones by a mean 0.04 eV (6%) and at most 0.15, at a deep defect in silicon. A cutoff of 600 eV with harder PAW files for the light elements moved 20 shifts by a mean 0.01 eV (0.7%). Like atoms' core levels in the perfect cells differ by up to 0.04 eV, and mostly by under 0.01, so a shift of under 0.1 eV means little. Searching 47 defects again, with three times the random moves, found a state that was over 0.1 eV lower at 5 of their 154 stable charges (3%), all in oxides.", "notes": ["A list of an atom's neighbours stops at twelve or fourteen, and may skip mere contacts, so more atoms can lie within its range of lengths.", "In our tests on a few gas molecules, the frozen core of this PAW file for Si made Si 2p shifts about 10% larger than all-electron ΔSCF's in PySCF with bonds to F or Cl, and about 20% with bonds to O."], "lines": [{"line": "Ag 3d", "atom": "Ag1", "which": "the defect's own Ag", "neighbours_in_r²SCAN": "9 N at 2.39 to 2.82 Å and 5 Si at 2.75 to 3.08 Å", "Bader_charge_in_r²SCAN_e": 0.53, "against": "the line of Ag_Si(-3) in the same crystal", "shift_eV": {"r²SCAN": 4.52, "HSE06": 4.6, "PBEsol": 4.2}, "agreement_between_methods": "The three methods agree on the sign. They span 0.40 eV, or 9% of their mean size.", "parts_in_r²SCAN_eV": {"initial_state": 3.93, "screening": 0.59}, "alignment_and_images_included_in_r²SCAN_eV": 1.8, "reference_sites_in_r²SCAN": [{"neighbours": "4 N at 2.08 to 2.24 Å", "Bader_charge_e": 0.48}]}, {"line": "N 1s", "atom": "N4", "which": "the N whose bonds the defect changes most, or one of several such, which is on or near a site of its own, 2.4 Å from the nearest part of the defect", "neighbours_in_r²SCAN": "3 Si at 1.76 to 1.77 Å and 1 Ag at 2.39 Å", "Bader_charge_in_r²SCAN_e": -2.26, "against": "the line of N on the same kind of site in the perfect crystal", "shift_eV": {"r²SCAN": 0.79, "HSE06": 0.82, "PBEsol": 0.8}, "shift_from_the_mean_line_of_all_its_sites_eV": {"r²SCAN": 0.89, "HSE06": 0.92, "PBEsol": 0.89}, "agreement_between_methods": "The three methods agree on the sign. They span 0.03 eV, or 4% of their mean size.", "parts_in_r²SCAN_eV": {"initial_state": 1.03, "screening": -0.24}, "alignment_and_images_included_in_r²SCAN_eV": 0.54, "reference_sites_in_r²SCAN": [{"is_this_atom's": true, "share": 0.75, "neighbours": "3 Si at 1.73 to 1.74 Å", "Bader_charge_e": -2.31, "shift_from_the_mean_eV": 0.1}, {"share": 0.25, "neighbours": "3 Si at 1.73 Å", "Bader_charge_e": -2.31, "shift_from_the_mean_eV": -0.3}]}, {"line": "Si 2p", "atom": "Si5", "which": "of the Si at and around the defect, the one with the largest initial-state shift, which is on or near a site of its own, 2.7 Å from the nearest part of the defect", "neighbours_in_r²SCAN": "4 N at 1.70 to 1.77 Å", "Bader_charge_in_r²SCAN_e": 3.07, "against": "the line of Si in the perfect crystal", "shift_eV": {"r²SCAN": 0.63, "HSE06": 0.65, "PBEsol": 0.62}, "agreement_between_methods": "The three methods agree on the sign. They span 0.03 eV, or 5% of their mean size.", "parts_in_r²SCAN_eV": {"initial_state": 0.68, "screening": -0.05}, "alignment_and_images_included_in_r²SCAN_eV": 0.53, "reference_sites_in_r²SCAN": [{"neighbours": "4 N at 1.73 to 1.74 Å", "Bader_charge_e": 3.08}]}], "structure_in_r²SCAN": {"shape": "One Ag lies between the sites, with 9 N at 2.39 to 2.82 Å and 3 Si at 2.75 Å.", "largest_force_eV_per_Å": 0.02, "triplet_above_the_closed_shell_at_this_structure_and_k_point_eV": 4.57, "nearest_and_most_shifted_atoms": {"columns": "atom, x, y and z (Å from the defect's middle), Bader charge (e), and initial-state shift (eV; Ag 3d, N 1s and Si 2p) from its own site in the perfect crystal, or for one of the defect's own atoms from its reference", "rows": ["Ag1 0.000 0.000 0.000 +0.53 +3.93", "N2 -2.384 0.193 -0.001 -2.26 +1.03", "N3 1.025 -2.161 -0.001 -2.26 +1.02", "N4 1.359 1.968 -0.001 -2.26 +1.03", "Si5 -0.235 2.736 -0.001 +3.07 +0.68", "Si6 -2.252 -1.571 -0.001 +3.07 +0.67", "Si7 2.487 -1.165 -0.001 +3.07 +0.68", "N8 -1.029 2.184 1.450 -2.30 +0.67", "N9 -1.377 -1.983 1.450 -2.30 +0.67", "N10 2.406 -0.201 1.450 -2.30 +0.67", "N11 -1.029 2.184 -1.452 -2.30 +0.67", "N12 2.406 -0.201 -1.452 -2.30 +0.67", "N13 -1.377 -1.983 -1.452 -2.30 +0.67", "Si14 -2.445 1.164 1.468 +3.08 +0.60", "Si15 0.215 -2.700 1.468 +3.08 +0.60", "Si16 2.231 1.536 1.468 +3.08 +0.60"]}, "references": {"Ag_Si(-3)": "One Ag lies on a 4-fold site of Si, with 4 N at 2.08 to 2.24 Å."}, "primitive_cell_Å": ["0.0000 0.0000 -2.9061", "3.8027 -6.5865 0.0000", "-7.6055 0.0000 0.0000"], "supercell_matrix": [[0, 2, 1], [0, 1, -1], [-4, -1, 0]], "nearest_image_Å": 13.2}, "run_times": ["r²SCAN relaxation in VASP, with core levels and a triplet's single point, 2 runs (168 to 169 atoms): 769 to 1,208 s each on 16 vCPUs (AMD EPYC, Intel Xeon).", "r²SCAN relaxation of the perfect cell in VASP, with core levels and Bader charges (168 atoms): 447 s on 16 vCPUs (AMD EPYC).", "r²SCAN single point in VASP, and its Bader charges in critic2, 3 runs (168 to 169 atoms): 230 to 265 s each on 16 vCPUs (AMD EPYC, Intel Xeon).", "r²SCAN single points without a core hole and with each, in VASP, from a semilocal warm-up, 4 runs (168 to 169 atoms): 361 to 1,743 s each on 16 vCPUs (AMD EPYC, Intel Xeon).", "HSE06 single point without a core hole, in VASP, from a semilocal warm-up, 3 runs (168 to 169 atoms): 684 to 957 s each on 16 vCPUs (AMD EPYC, Intel Xeon).", "HSE06 single point with a core hole, in VASP, from a semilocal warm-up, 7 runs (168 to 169 atoms): 718 to 1,224 s each on 16 vCPUs (AMD EPYC, Intel Xeon).", "PBEsol single points without a core hole and with each, in VASP, from a semilocal warm-up, 4 runs (168 to 169 atoms): 148 to 537 s each on 16 vCPUs (AMD EPYC, Intel Xeon).", "PBEsol single point without a core hole, in VASP, from a semilocal warm-up (168 atoms): 168 s on 16 vCPUs (AMD EPYC)."]}